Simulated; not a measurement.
{"series": "Guests put into the same voids of amorphous TiB₂, in which only the guest changes", "guest": "Ir", "host": "amorphous TiB₂", "what": "One extra Ir atom, put in turn into each cell's roomiest void and the roomiest that lies 4.5 Å or more from that, and the lowest way that was found out of the place in which it comes to rest. That can be the site of a host atom, which it has pushed away. These are single hops, often uphill or with neighbours moving too, and not a path across the film.", "method": "Plane-wave PAW DFT in our DFT code, in neutral cells at the host's own lattice, with a Gaussian smearing of 0.1 eV and no vibrational terms. r²SCAN relaxed the atoms to about 0.025 eV/Å, and ran climbing-image elastic bands to 0.06, at the one k-point (¼, ¼, ¼) and without the program's default test that a top has only one unstable direction. Its energies are single points with a search for lower electronic states, on a shifted 2×2×2 mesh, with a smooth cutoff centred on 570 eV, and are extrapolated to no smearing. PBEsol and RPBE have the same structures, scaled to the host's volume in that functional, with no relaxation or search of their own, so a very low barrier can come out negative. They start from r²SCAN's state, or for a foreign guest from V to Ni afresh, with a moment on it.", "search": "The learned potential PET-MAD-S 1.6 let the guest fall, up to six times, to any lower state that it found within 2 Å or behind a barrier under 0.3 eV. It then pulled it in up to 16 directions until it rested in a well 2 Å or more away, and relaxed up to six of those paths. r²SCAN ran up to four of the lowest. From r²SCAN's start, another learned potential then made bands to up to 32 points around the guest, and r²SCAN ran up to three of the lowest. Where r²SCAN met a lower start, both searches proposed again from there, for up to six rounds in all. r²SCAN's lowest band from the last start that moves the guest 1.8 Å or more is given, with any that ends in a well preferred. In 1 of the voids a like guest's result pointed to a much lower path or site, so its path, or its whole structure with this guest in its place, was tried too, with more rounds from any lower start. ", "definitions": "The solution energy is the cell's with the guest, less the host's and that of an atom of the guest's element. Where the host relaxed to a lower state once the guest was taken out, that state is the reference (host_settled_by_eV). The barrier is the path's top over its start, and the top over the element is the sum of those two. Any settling of the glass along the path counts in its top and end. An element's reference is its crystal, relaxed in each functional: face-centred cubic Ir. A rate is (kT/h) exp(−barrier/kT), with that prefactor assumed, for a guest that is already at the start. It ignores the hop back, and so is no rate of diffusion. Neighbours lie within 0.45 Å of the sum of the two covalent radii. Charges and volumes are Bader's, and are null where the program warned of unstable basins at or beside the guest, and for Be, whose charges proved erratic. Moments are Hirshfeld's, and in a host that is otherwise no magnet a small one on the cell alone may be an artefact. atoms_near lists those within 3.6 Å of the guest, by their x, y and z from it in Å. band is at the one k-point, and gives each image's distance of the guest from its start in Å, and its energy in eV. Of the other bands, an unfinished one was usually stopped as too high, so its top is no saddle, and one to no well ends under 0.05 eV below its top. band's_warnings are the program's own codes. estimated_change_at_a_relaxed_volume_eV comes from the pressures and the bulk modulus, and isn't included in any value.", "lab_check": "This missed its check. It rests on three loose measurements of Cu's activation energy, with a mark of 25% on average. The last probably includes the energy of solution, and our mean top over the element is 58% under it. We found no value that we could use for amorphous Ta–N, Ta–Si–N, Ti–Si–N, W–N or a carbide. In 32 scored cases in metallic glasses the same barrier was on average 53% off, and too low in all. So these single hops' barriers and rates shouldn't be taken for those of long-range diffusion. No solution energy was checked.", "known_errors": "Sites differ, so in nitrides and carbides a case's mean solution energy has a standard error of about 0.24 eV (34% of its typical size), and its mean barrier one of 0.23 eV (18%). In other hosts those are 0.16 eV (26%) and 0.18 eV (16%). A missed path leaves a barrier too high, and a missed site leaves a solution energy too high and usually its barrier too low. A settling of the glass that no run exposed counts as binding, and leaves a solution energy too low. The later rounds of the search lowered the first round's top by over 0.1 eV in 161 of 791 voids. In 5% of hops the motion across the top is chiefly the host's, so the barrier of the guest's own step may differ. In 15 cases, a search twice as hard from another seed moved 90 solution energies by a mean of 0.24 eV (31% of their mean size): 22 down and 14 up by over 0.1 eV, and at worst by 2.0. It moved 88 barriers by a mean of 0.29 eV (22% of their mean size): 22 down and 24 up by over 0.1 eV, and at worst by 2.5. It moved those 15 cases' mean barriers by a mean of 0.16 eV (12% of their mean size). Going from the one k-point to the mesh moved 1309 barriers of voids and vacancies by a mean of 0.05 eV (5% of their mean size), and a 3×3×3 mesh then moved 16 voids' barriers by a mean of 0.02 eV (1% of their mean size). VASP's r²SCAN, on the same structures, differed from 23 barriers by a mean of 0.005 eV (0.5% of their mean size). The test of a top's order left 13 voids' barriers unchanged, 12 of them in metallic glasses. Three more, in trial cells of nitrides, gave no comparison, as the repeat found a lower start. No larger cell was tried.", "the_host": {"cells": "3 periodic cells with no surface, chosen from four or five for a low energy and no strong Bragg peak, though so small a cell can be partly ordered or demixed. Learned potentials quenched them from the melt (NEP89, under 1 GPa, at about 100 and 500 K/ps). The learned PET-MAD-S 1.6 annealed each briefly and kept whichever of 450 or more local disturbances, swaps of unlike atoms among them, lowered it, and r²SCAN relaxed it to about zero stress. Such a glass can still settle further, and a deposited film can be more porous, less pure or crystalline.", "atoms_in_a_cell": {"B": 80, "Ti": 40}, "in_r²SCAN_without_spin": {"density_g_cm3": 4.17, "one_cell's_rough_bulk_modulus_GPa": 210, "states_at_the_Fermi_level_per_eV_and_atom": 0.28, "mean_Bader_charges_e": {"B": -0.72, "Ti": 1.43}}}, "over_the_voids": {"solution_energy_eV": {"count": 6, "mean": {"r²SCAN": -1.1, "PBEsol": -1.21, "RPBE": -1.03}, "r²SCAN's_range": [0.13], "r²SCAN's_standard_error": 0.41, "methods'_agreement_beyond_0.05_eV": {"on_each_member's_sign": {"agree": 6, "disagree": 0}, "on_each_pair's_order": {"agree": 15, "disagree": 0}}}, "barrier_eV": {"count": 6, "mean": {"r²SCAN": 2.03, "PBEsol": 2.17, "RPBE": 1.95}, "r²SCAN's_range": [1.43, 3.11], "r²SCAN's_standard_error": 0.27, "methods'_agreement_beyond_0.05_eV": {"on_each_member's_sign": {"agree": 6, "disagree": 0}, "on_each_pair's_order": {"agree": 12, "disagree": 2, "too_close_to_tell": 1}}}, "top_over_the_element_eV": {"count": 6, "mean": {"r²SCAN": 0.94, "PBEsol": 0.96, "RPBE": 0.92}, "r²SCAN's_range": [-0.01, 2.78], "r²SCAN's_standard_error": 0.45, "methods'_agreement_beyond_0.05_eV": {"on_each_member's_sign": {"agree": 4, "disagree": 0, "too_close_to_tell": 2}, "on_each_pair's_order": {"agree": 14, "disagree": 0, "too_close_to_tell": 1}}}}, "voids": [{"cell": 1, "doubts": ["Some of these results are doubtful; see the notes after them."], "solution_energy_eV": {"r²SCAN": -2.12, "PBEsol": -2.27, "RPBE": -2.0}, "barrier_eV": {"r²SCAN": 2.11, "PBEsol": 2.28, "RPBE": 1.99}, "top_over_the_element_eV": {"r²SCAN": -0.01, "PBEsol": 0.01, "RPBE": -0.01}, "end_over_start_eV": {"r²SCAN": 1.54, "PBEsol": 1.85, "RPBE": 1.46}, "log10_of_the_hop's_rate_per_s": {"100 °C": {"r²SCAN": -15.6, "PBEsol": -17.9, "RPBE": -14.0, "spread": 3.9}, "400 °C": {"r²SCAN": -2.6, "PBEsol": -3.9, "RPBE": -1.8, "spread": 2.1}}, "host_settled_by_eV": {"r²SCAN": 1.93}, "in_r²SCAN": {"start's_distance_from_the_void_Å": 0.9, "at_the_start": {"neighbours": {"B": {"count": 9, "shortest_Å": 2.1, "mean_Å": 2.27}, "Ti": {"count": 7, "shortest_Å": 2.84, "mean_Å": 3.0}}, "charge_e": -0.63, "volume_Å³": 16.3, "moment_μB": 0.0, "atoms_near": "B 1.09 1.52 0.93; B -0.39 -2.02 -0.72; B 0.68 -0.90 -1.89; B -0.65 2.09 0.45; B -1.88 -1.29 0.07; B -1.55 -0.43 1.63; B -1.13 1.53 -1.34; B 0.25 0.80 -2.24; B 2.21 -0.07 0.91; Ti 1.90 -2.09 -0.29; Ti 0.39 0.24 2.83; Ti -2.81 0.92 0.25; Ti -1.74 -0.75 -2.32; Ti -0.65 -2.51 1.53; Ti 2.57 0.61 -1.71; Ti 0.82 2.87 -1.05; B -1.51 2.23 1.91; B 2.41 1.37 2.02"}, "host_atoms_displaced_over_1_Å_at_the_start": {"B": 5, "Ti": 1}, "rise_in_the_cell's_pressure_on_insertion_GPa": 1.56, "estimated_change_at_a_relaxed_volume_eV": {"solution_energy": 0.0, "barrier": -0.05}, "at_the_top": {"neighbours": {"B": {"count": 5, "shortest_Å": 2.09, "mean_Å": 2.34}, "Ti": {"count": 5, "shortest_Å": 2.39, "mean_Å": 2.72}}, "charge_e": -1.01, "volume_Å³": 19.4, "moment_μB": 0.0, "atoms_near": "B -0.34 2.06 -0.13; B 1.81 0.32 1.06; B 0.97 1.85 1.05; Ti 0.76 -1.89 -1.26; B -1.55 -1.32 -1.47; Ti -1.06 0.66 2.26; B -0.53 -0.32 -2.57; Ti 1.09 -1.83 1.76; Ti -1.88 -1.93 0.71; B 2.65 -0.12 -0.95; B -2.93 0.12 0.77; Ti 1.30 1.13 -2.58; B -3.06 -0.65 -0.78; B -0.87 -1.63 2.66; B 1.09 3.05 -0.21; B -1.96 2.58 -0.53; B 3.22 -0.70 0.71; B -1.03 1.32 -3.09; B 1.97 1.49 2.51; B -1.13 -3.21 -1.08"}, "moving_most_across_the_top": "B, 2.1 Å from the guest", "at_the_end": {"neighbours": {"B": {"count": 6, "shortest_Å": 2.03, "mean_Å": 2.29}, "Ti": {"count": 5, "shortest_Å": 2.48, "mean_Å": 2.79}}, "charge_e": -1.22, "volume_Å³": 20.5, "moment_μB": 0.0}, "jump_Å": 2.44, "neighbours_left_behind": 11, "other_atoms_that_moved_over_1_Å": ["B 2.1"], "band": [[0.0, 0.0], [0.1, 0.3], [0.8, 1.51], [1.2, 1.58], [1.4, 1.82], [1.7, 2.12], [1.9, 1.97], [2.1, 1.6], [2.3, 1.3], [2.2, 1.74], [2.4, 1.55]], "band's_warnings": ["neb_end_point"], "other_bands'_tops_eV": ["2.12", "2.12", "3.07 (unfinished)", "3.63 (unfinished)"], "moved_with_spin": false, "rise_in_the_cell's_pressure_from_start_to_top_GPa": 1.09}, "notes_on_the_results": {"doubts": ["The host settled by 1.9 eV around this guest, so its cell is no longer quite the one that other guests met."]}}, {"cell": 1, "took_the_site_of_a_host_atom": "B", "doubts": ["Some of these results are doubtful; see the notes after them."], "barrier_eV": {"r²SCAN": 2.48, "PBEsol": 2.85, "RPBE": 2.45}, "end_over_start_eV": {"r²SCAN": 2.28, "PBEsol": 2.65, "RPBE": 2.29}, "log10_of_the_hop's_rate_per_s": {"100 °C": {"r²SCAN": -20.7, "PBEsol": -25.6, "RPBE": -20.2, "spread": 5.4}, "400 °C": {"r²SCAN": -5.4, "PBEsol": -8.2, "RPBE": -5.2, "spread": 3.0}}, "host_settled_by_eV": {"r²SCAN": 1.25}, "in_r²SCAN": {"start's_distance_from_the_void_Å": 1.2, "at_the_start": {"neighbours": {"B": {"count": 7, "shortest_Å": 2.13, "mean_Å": 2.29}, "Ti": {"count": 7, "shortest_Å": 2.74, "mean_Å": 2.98}}, "charge_e": -0.68, "volume_Å³": 18.5, "moment_μB": 0.0, "atoms_near": "B -1.27 1.66 0.46; B -0.31 -2.17 0.08; B 1.68 1.11 -0.94; B 1.87 -0.59 -1.06; B 1.30 -1.81 -0.12; B -1.66 -1.42 0.87; B -1.76 -1.78 -0.95; Ti -0.04 0.73 -2.64; Ti -1.34 0.24 2.51; Ti 1.71 -1.23 1.97; B -0.15 2.33 1.70; Ti -2.91 0.21 -0.78; Ti 0.31 -2.33 -1.97; Ti 0.29 2.98 -0.72; Ti 2.22 1.84 1.48; B 0.59 1.39 2.95; B -2.82 1.42 1.06; B -0.71 -2.91 1.50; B -1.95 -0.90 -2.57"}, "host_atoms_displaced_over_1_Å_at_the_start": {"B": 6, "Ti": 1}, "rise_in_the_cell's_pressure_on_insertion_GPa": 0.71, "estimated_change_at_a_relaxed_volume_eV": {"solution_energy": -0.06, "barrier": -0.24}, "at_the_top": {"neighbours": {"B": {"count": 4, "shortest_Å": 1.98, "mean_Å": 2.2}, "Ti": {"count": 7, "shortest_Å": 2.58, "mean_Å": 2.84}}, "charge_e": -1.2, "volume_Å³": 20.9, "moment_μB": 0.0, "atoms_near": "B 0.33 1.76 -0.85; B -0.74 -1.88 -0.16; B -0.36 -1.23 -1.73; Ti -0.39 -1.27 2.21; Ti 2.51 0.82 -0.14; B 1.75 0.11 1.99; Ti 0.47 1.95 1.79; Ti 1.10 0.14 -2.49; Ti 1.37 -2.37 -0.41; B 2.43 -1.19 1.25; Ti -1.94 0.63 -2.29; B -2.28 -2.06 0.36; B 1.37 2.97 -0.24; B -0.11 2.26 -2.40; Ti -1.60 2.93 -0.42; B 1.52 2.39 -1.84; B 0.82 0.21 3.45; B -1.96 2.25 1.94"}, "moving_most_across_the_top": "the guest", "at_the_end": {"neighbours": {"B": {"count": 5, "shortest_Å": 2.01, "mean_Å": 2.17}, "Ti": {"count": 6, "shortest_Å": 2.51, "mean_Å": 2.75}}, "charge_e": -1.11, "volume_Å³": 19.3, "moment_μB": 0.0}, "jump_Å": 2.44, "neighbours_left_behind": 8, "other_atoms_that_moved_over_1_Å": ["B 1.1"], "band": [[0.0, 0.0], [0.0, 0.16], [0.1, 0.4], [0.4, 0.81], [0.5, 1.6], [0.8, 1.97], [1.2, 2.23], [1.6, 2.35], [2.0, 2.6], [2.3, 2.48], [2.4, 2.38]], "other_bands'_tops_eV": ["2.65", "2.65", "4.32 (unfinished)", "4.61 (unfinished)"], "moved_with_spin": false, "rise_in_the_cell's_pressure_from_start_to_top_GPa": 1.94}, "notes_on_the_results": {"doubts": ["The host settled by 1.2 eV around this guest, so its cell is no longer quite the one that other guests met."]}}, {"cell": 2, "doubts": ["Some of these results are doubtful; see the notes after them."], "solution_energy_eV": {"r²SCAN": -0.52, "PBEsol": -0.62, "RPBE": -0.48}, "barrier_eV": {"r²SCAN": 1.6, "PBEsol": 1.4, "RPBE": 1.51}, "top_over_the_element_eV": {"r²SCAN": 1.08, "PBEsol": 0.78, "RPBE": 1.04}, "end_over_start_eV": {"r²SCAN": 0.0, "PBEsol": 0.01, "RPBE": 0.01}, "log10_of_the_hop's_rate_per_s": {"100 °C": {"r²SCAN": -8.8, "PBEsol": -6.0, "RPBE": -7.5, "spread": 2.8}, "400 °C": {"r²SCAN": 1.2, "PBEsol": 2.7, "RPBE": 1.8, "spread": 1.5}}, "host_settled_by_eV": {"r²SCAN": 0.52}, "in_r²SCAN": {"start's_distance_from_the_void_Å": 1.2, "at_the_start": {"neighbours": {"B": {"count": 6, "shortest_Å": 2.09, "mean_Å": 2.17}, "Ti": {"count": 6, "shortest_Å": 2.45, "mean_Å": 2.87}}, "charge_e": -0.95, "volume_Å³": 18.1, "moment_μB": 0.0, "atoms_near": "B -0.23 -0.88 1.88; B 1.59 1.18 0.72; B 1.24 -0.86 -1.49; B 2.17 -0.24 -0.02; B -1.75 -0.45 1.25; B 0.29 2.33 0.05; Ti -2.14 0.75 -0.92; Ti 0.62 -2.42 0.38; Ti -0.15 1.45 2.29; Ti 2.00 1.62 -1.55; Ti -1.13 -1.78 -2.45; B 0.00 2.84 -1.57; Ti 2.15 -0.56 2.41; B -2.50 1.38 1.61; B 0.88 -0.97 -3.12; B 3.04 -0.67 -1.35; B 0.38 -2.29 2.58; B -0.97 1.96 -2.70; B 2.20 1.72 2.23; B 1.79 2.94 0.97"}, "host_atoms_displaced_over_1_Å_at_the_start": {"B": 1}, "rise_in_the_cell's_pressure_on_insertion_GPa": 2.15, "estimated_change_at_a_relaxed_volume_eV": {"solution_energy": 0.0, "barrier": 0.02}, "at_the_top": {"neighbours": {"B": {"count": 7, "shortest_Å": 2.06, "mean_Å": 2.4}, "Ti": {"count": 4, "shortest_Å": 2.5, "mean_Å": 2.7}}, "charge_e": -0.63, "volume_Å³": 18.0, "moment_μB": 0.0, "atoms_near": "B 0.75 -1.70 -0.90; B 1.77 -1.33 0.37; B -1.75 0.23 -1.43; B -1.17 1.78 -0.92; Ti -2.22 0.47 1.04; B 1.87 -0.31 1.68; Ti 1.95 1.63 0.23; B 0.45 2.22 -1.39; B -0.19 2.66 0.23; Ti -1.60 -2.03 -0.86; B 1.53 1.12 -2.03; B -0.83 -0.76 -2.57; B 0.09 2.16 1.85; B 1.24 1.00 2.47; B 0.84 -0.29 -2.84; Ti 0.33 -2.27 1.95; B 3.20 -0.41 0.53; Ti 2.84 -0.87 -1.80; B -3.37 -0.27 -1.01"}, "moving_most_across_the_top": "the guest", "at_the_end": {"neighbours": {"B": {"count": 8, "shortest_Å": 2.13, "mean_Å": 2.21}, "Ti": {"count": 5, "shortest_Å": 2.62, "mean_Å": 2.83}}, "charge_e": -0.75, "volume_Å³": 17.5, "moment_μB": 0.0, "cell's_moment_μB": 0.3}, "jump_Å": 2.69, "neighbours_left_behind": 8, "other_atoms_that_moved_over_1_Å": ["B 1.2"], "band": [[0.0, 0.0], [0.2, 0.35], [0.8, 1.41], [1.3, 1.49], [1.8, 1.74], [2.4, 1.05], [2.7, 0.31], [2.7, 0.17]], "other_bands'_tops_eV": ["1.74", "3.38 (unfinished)", "3.62 (unfinished)", "4.56 (unfinished)"], "moved_with_spin": false, "rise_in_the_cell's_pressure_from_start_to_top_GPa": -0.59}, "notes_on_the_results": {"doubts": ["The host settled by 0.5 eV around this guest, so its cell is no longer quite the one that other guests met."]}}, {"cell": 2, "took_the_site_of_a_host_atom": "B", "doubts": ["Some of these results are doubtful; see the notes after them."], "solution_energy_eV": {"r²SCAN": -1.43, "PBEsol": -1.66, "RPBE": -1.35}, "barrier_eV": {"r²SCAN": 1.43, "PBEsol": 1.64, "RPBE": 1.4}, "top_over_the_element_eV": {"r²SCAN": 0.01, "PBEsol": -0.02, "RPBE": 0.05}, "end_over_start_eV": {"r²SCAN": 0.89, "PBEsol": 1.0, "RPBE": 0.86}, "log10_of_the_hop's_rate_per_s": {"100 °C": {"r²SCAN": -6.5, "PBEsol": -9.3, "RPBE": -6.0, "spread": 3.3}, "400 °C": {"r²SCAN": 2.4, "PBEsol": 0.8, "RPBE": 2.7, "spread": 1.9}}, "host_settled_by_eV": {"r²SCAN": 0.66}, "in_r²SCAN": {"start's_distance_from_the_void_Å": 3.0, "at_the_start": {"neighbours": {"B": {"count": 6, "shortest_Å": 2.15, "mean_Å": 2.3}, "Ti": {"count": 6, "shortest_Å": 2.71, "mean_Å": 2.91}}, "charge_e": -0.59, "volume_Å³": 18.6, "moment_μB": 0.0}, "host_atoms_displaced_over_1_Å_at_the_start": {"B": 3}, "rise_in_the_cell's_pressure_on_insertion_GPa": 0.87, "estimated_change_at_a_relaxed_volume_eV": {"solution_energy": -0.04, "barrier": -0.09}, "at_the_top": {"neighbours": {"B": {"count": 6, "shortest_Å": 2.13, "mean_Å": 2.38}, "Ti": {"count": 3, "shortest_Å": 2.51, "mean_Å": 2.6}}, "charge_e": -0.69, "volume_Å³": 19.9, "moment_μB": 0.0}, "moving_most_across_the_top": "the guest", "at_the_end": {"neighbours": {"B": {"count": 6, "shortest_Å": 2.07, "mean_Å": 2.19}, "Ti": {"count": 5, "shortest_Å": 2.59, "mean_Å": 2.91}}, "charge_e": -0.82, "volume_Å³": 18.9, "moment_μB": 0.0}, "jump_Å": 2.2, "neighbours_left_behind": 7, "other_atoms_that_moved_over_1_Å": [], "band": [[0.0, 0.0], [0.0, 0.13], [0.4, 0.49], [1.1, 1.37], [1.6, 1.29], [2.2, 0.89], [2.2, 0.9]], "band's_warnings": ["neb_end_point"], "other_bands'_tops_eV": ["1.48", "1.48", "2.09 (unfinished)", "4.27 (unfinished)", "4.82 (unfinished)"], "moved_with_spin": false, "rise_in_the_cell's_pressure_from_start_to_top_GPa": 1.19}, "notes_on_the_results": {"doubts": ["The host settled by 0.7 eV around this guest, so its cell is no longer quite the one that other guests met."]}}, {"cell": 3, "solution_energy_eV": {"r²SCAN": 0.13, "PBEsol": 0.34, "RPBE": 0.19}, "barrier_eV": {"r²SCAN": 1.46, "PBEsol": 1.5, "RPBE": 1.39}, "top_over_the_element_eV": {"r²SCAN": 1.58, "PBEsol": 1.83, "RPBE": 1.58}, "end_over_start_eV": {"r²SCAN": 0.39, "PBEsol": 0.35, "RPBE": 0.37}, "log10_of_the_hop's_rate_per_s": {"100 °C": {"r²SCAN": -6.8, "PBEsol": -7.3, "RPBE": -5.9, "spread": 1.4}, "400 °C": {"r²SCAN": 2.3, "PBEsol": 1.9, "RPBE": 2.7, "spread": 0.8}}, "in_r²SCAN": {"start's_distance_from_the_void_Å": 1.3, "at_the_start": {"neighbours": {"B": {"count": 6, "shortest_Å": 2.11, "mean_Å": 2.26}, "Ti": {"count": 6, "shortest_Å": 2.33, "mean_Å": 2.85}}, "charge_e": -0.8, "volume_Å³": 18.2, "moment_μB": 0.0, "atoms_near": "B 1.52 -0.97 -1.10; B -1.57 1.17 -0.81; B -1.03 -1.35 1.38; B -0.11 1.53 -1.60; Ti 1.68 0.82 1.38; B 1.79 -1.47 0.52; B 0.67 -1.74 1.77; Ti -2.59 0.12 0.84; Ti 0.03 -2.72 -0.36; Ti -1.20 -0.51 -2.58; B -2.12 -2.06 0.22; Ti -0.87 2.99 0.35; B 0.91 -1.91 -2.43; Ti -0.12 -0.14 3.28; B -2.88 0.51 -1.53; B -0.35 2.32 2.45; Ti 2.09 2.41 -1.38; B 1.00 2.92 1.70"}, "host_atoms_displaced_over_1_Å_at_the_start": {"Ti": 1}, "rise_in_the_cell's_pressure_on_insertion_GPa": 3.44, "estimated_change_at_a_relaxed_volume_eV": {"solution_energy": -0.2, "barrier": -0.11}, "at_the_top": {"neighbours": {"B": {"count": 5, "shortest_Å": 2.0, "mean_Å": 2.16}, "Ti": {"count": 5, "shortest_Å": 2.36, "mean_Å": 2.67}}, "charge_e": null, "moment_μB": 0.0, "atoms_near": "B -0.53 1.93 0.15; B 1.48 -1.09 0.82; B 0.88 -1.97 -0.57; B 0.02 1.55 -1.64; B -1.77 1.11 0.97; Ti -2.06 -0.99 -0.60; Ti 2.00 -0.19 -1.44; Ti 0.62 0.34 2.56; B -0.01 0.34 -2.86; Ti 1.68 2.37 0.19; Ti -0.19 -2.63 1.34; B -3.24 0.57 0.37; B 1.86 -1.61 2.39; B -1.26 -3.05 -0.98; Ti 0.18 -1.97 -2.88; B -0.35 3.48 0.23; Ti -2.43 2.50 -0.74; Ti 3.47 0.07 0.82"}, "moving_most_across_the_top": "the guest", "at_the_end": {"neighbours": {"B": {"count": 6, "shortest_Å": 2.09, "mean_Å": 2.25}, "Ti": {"count": 8, "shortest_Å": 2.35, "mean_Å": 2.95}}, "charge_e": -1.0, "volume_Å³": 18.3, "moment_μB": 0.0}, "jump_Å": 2.38, "neighbours_left_behind": 6, "other_atoms_that_moved_over_1_Å": ["Ti 1.4"], "band": [[0.0, 0.0], [0.3, 0.04], [0.6, 0.28], [0.9, 0.61], [1.2, 1.15], [1.4, 1.06], [1.6, 1.21], [1.8, 1.41], [2.1, 1.05], [2.2, 0.56], [2.4, 0.31]], "other_bands'_tops_eV": ["1.43", "2.34 (unfinished)", "2.44 (unfinished)"], "moved_with_spin": false, "rise_in_the_cell's_pressure_from_start_to_top_GPa": 0.84}}, {"cell": 3, "doubts": ["Some of these results are doubtful; see the notes after them."], "solution_energy_eV": {"r²SCAN": -0.32, "PBEsol": -0.48, "RPBE": -0.34}, "barrier_eV": {"r²SCAN": 3.11, "PBEsol": 3.34, "RPBE": 2.96}, "top_over_the_element_eV": {"r²SCAN": 2.78, "PBEsol": 2.86, "RPBE": 2.62}, "end_over_start_eV": {"r²SCAN": 3.07, "PBEsol": 3.3, "RPBE": 2.93}, "log10_of_the_hop's_rate_per_s": {"100 °C": {"r²SCAN": -29.1, "PBEsol": -32.2, "RPBE": -27.1, "spread": 5.1}, "400 °C": {"r²SCAN": -10.1, "PBEsol": -11.8, "RPBE": -9.0, "spread": 2.8}}, "in_r²SCAN": {"start's_distance_from_the_void_Å": 0.7, "at_the_start": {"neighbours": {"B": {"count": 8, "shortest_Å": 2.09, "mean_Å": 2.29}, "Ti": {"count": 6, "shortest_Å": 2.69, "mean_Å": 2.89}}, "charge_e": -0.71, "volume_Å³": 16.3, "moment_μB": 0.0}, "host_atoms_displaced_over_1_Å_at_the_start": {"B": 1}, "rise_in_the_cell's_pressure_on_insertion_GPa": 2.38, "estimated_change_at_a_relaxed_volume_eV": {"solution_energy": -0.1, "barrier": -0.18}, "at_the_top": {"neighbours": {"B": {"count": 6, "shortest_Å": 2.15, "mean_Å": 2.36}, "Ti": {"count": 8, "shortest_Å": 2.58, "mean_Å": 2.95}}, "charge_e": -0.99, "volume_Å³": 19.8, "moment_μB": 0.0}, "moving_most_across_the_top": "B, 2.2 Å from the guest", "at_the_end": {"neighbours": {"B": {"count": 6, "shortest_Å": 2.22, "mean_Å": 2.34}, "Ti": {"count": 8, "shortest_Å": 2.59, "mean_Å": 2.94}}, "charge_e": -0.97, "volume_Å³": 19.6, "moment_μB": 0.0}, "jump_Å": 2.52, "neighbours_left_behind": 7, "other_atoms_that_moved_over_1_Å": ["B 2.5", "B 1.9", "B 1.7", "B 1.5", "B 1.1"], "band": [[0.0, 0.0], [0.1, 0.32], [0.3, 0.93], [0.3, 1.5], [0.3, 0.7], [0.5, 0.85], [1.2, 2.57], [1.6, 2.47], [2.2, 2.81], [2.5, 3.14], [2.5, 3.08]], "other_bands'_tops_eV": ["4.95 (unfinished)", "5.08 (unfinished)", "5.57 (unfinished)"], "moved_with_spin": false, "rise_in_the_cell's_pressure_from_start_to_top_GPa": 1.67}, "notes_on_the_results": {"doubts": ["The end lies under 0.05 eV below the top, on the band or in the single points, so the guest may fall straight back."]}}], "run_times": ["a search for paths on the learned potential PET-MAD-S 1.6 (121 atoms): 9,798 s on 16 vCPUs (AMD EPYC).", "r²SCAN relaxations and elastic bands in our DFT code, for a guest in a void, 17 runs (121 atoms): 22 to 79 s each on one H200.", "searches for saddles and their ends with a learned potential, and not DFT, 9 runs (121 atoms): 90 to 218 s each on one shared H100.", "a search for paths on the learned potential PET-MAD-S 1.6, 4 runs (121 atoms): 1,496 to 2,031 s each on 4 vCPUs (AMD EPYC, Intel Xeon).", "searches for lower electronic states, and single points in r²SCAN, PBEsol and RPBE, in our DFT code, 8 runs (120 to 121 atoms): 22 to 98 s each on one H200.", "r²SCAN relaxations and elastic bands in our DFT code, for a guest in a void, 3 runs (121 atoms): 31 to 72 s each on one H100.", "searches for lower electronic states, and single points in r²SCAN, PBEsol and RPBE, in our DFT code, 2 runs (120 to 121 atoms): 27 to 81 s each on one H100.", "r²SCAN relaxation of an element's crystal in our DFT code (1 atoms): 9 s on 8 vCPUs (AMD EPYC).", "PBEsol relaxation of an element's crystal in our DFT code (1 atoms): 7 s on 8 vCPUs (AMD EPYC).", "RPBE relaxation of an element's crystal in our DFT code (1 atoms): 7 s on 8 vCPUs (AMD EPYC).", "searches for lower electronic states, and single points in r²SCAN, PBEsol and RPBE, in our DFT code, 3 runs (120 atoms): 491 to 1,016 s each on 16 vCPUs (AMD EPYC)."]}